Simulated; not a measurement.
{"formula": "Mg2MoB6", "space_group": "P6/mmm", "property": "plasma frequency and Fermi velocity", "method": {"name": "r²SCAN", "program": "The DFT code and BoltzTraP2 26.3.1", "known_error": "In our tests on 28 metals, its plasma frequencies missed the measured ones by 13% in the median and were mostly too high, most of all in the magnets Fe and FeSn, at 1.7 and 2.6 times the measured."}, "notes": ["BoltzTraP2 interpolated the bands from 774 irreducible k-points. The sums over the Fermi surface are at 300 K, without spin–orbit coupling. The plasma frequency is Drude's, unscreened. All electrons are taken to have one mean free path λ, which isn't calculated. Correlations that make electrons heavier are left out.", "These are the figures of the magnetic order that is given, and can change much with that order."], "caution": "The crystal's structure or ground state is in some doubt; see the notes after the results.", "structure": {"cell": {"a": 5.295, "c": 3.342}, "sites": [["Mg", "2c", "1/3", "2/3", 0], ["Mo", "1a", 0, 0, 0], ["B", "6k", 0.3295, 0, 0.5]], "relaxed_in": "r²SCAN", "starting_structure": "a calculated one from the Alexandria database"}, "values": {"plasma_frequency_eV": 3.76, "rms_fermi_velocity_1e5_m_per_s": 6.24, "resistivity_times_mean_free_path_1e-16_ohm_m2": 22.6, "lowest_plasma_frequency_eV": 2.48, "highest_plasma_frequency_eV": 5.48, "resistivity_times_mean_free_path_along_best_axis_1e-16_ohm_m2": 10.8, "resistivity_times_mean_free_path_along_worst_axis_1e-16_ohm_m2": 49.5}, "ground_state": {"method": "r²SCAN", "program": "dft", "energy_above_hull_meV_per_atom": 0, "magnetic_order": "antiferromagnetic"}, "notes_on_the_results": {"notes": ["The plasma frequency is 2.48 eV in the ab plane and 5.48 along c, with a root mean square of 3.76. On their own k-mesh, these sums have 0.13 states per eV and atom at the Fermi level.", "The resistivity times λ is 49.5 × 10⁻¹⁶ Ω m² in the ab plane and 10.8 along c, with a harmonic mean of 22.6.", "The remaining notes are on the crystal's structure and ground state.", "Only some starts reach its moments, and DFT often gives such a metal moments that the real one lacks, so this one's may not be real."]}, "run_times": {"this_property": ["r²SCAN single point with band energies, 8 runs (36 atoms, 280 k-points, spin-polarised): from 33 s (bands at 48 k-points) to 93 s (bands at 387 k-points) on 16 vCPUs (AMD EPYC), summing to 9.6 min.", "BoltzTraP2, band interpolation and Boltzmann transport, 4 runs (36 atoms, 16 bands): from 6 s (48 irreducible k-points) to 9 s (774 irreducible k-points) on 4 vCPUs (Intel Xeon), summing to 30 s.", "Together these used 2.6 vCPU-hours."]}}